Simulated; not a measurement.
{"formula": "CeNiAl4", "space_group": "Cmcm", "property": "altermagnetism and spin splitting", "method": {"name": "r²SCAN", "program": "dft", "known_error": "Its classing of a given order agreed with a second analysis for all 137 antiferromagnets in our tests, so it is as sure as the calculated order and structure."}, "notes": ["The remaining notes are on the crystal's structure and ground state.", "r²SCAN leaves the 4f electron of trivalent Ce at the Fermi level, which can make an insulator a metal. A partly filled 4f shell has several states in r²SCAN, and a calculation can end in one that is up to 0.1 eV per atom above the lowest.", "r²SCAN can give a metal moments that are too large, or that the real one lacks, and can choose the wrong order."], "caution": "The crystal's structure or ground state is in some doubt; see the notes after the results.", "structure": {"cell": {"a": 4.113, "b": 15.631, "c": 6.597}, "sites": [["Ce", "4c", 0, 0.3856, 0.25], ["Ni", "4c", 0, 0.7257, 0.25], ["Al", "4a", 0, 0, 0], ["Al", "4c", 0, 0.5789, 0.25], ["Al", "8f", 0, 0.1911, 0.0537]], "relaxed_in": "r²SCAN", "starting_structure": "a calculated one from the Materials Project"}, "values": {"is_altermagnet": false, "largest_spin_moment_within_a_sphere_μB": 0.79}, "ground_state": {"method": "r²SCAN", "program": "dft", "energy_above_hull_meV_per_atom": 1, "magnetic_order": "antiferromagnetic"}, "notes_on_the_results": {"notes": ["In the calculated order, spins are opposed in all of the Ce–Ce pairs at 4.11 Å and in half at 4.87 Å. The real crystal's pattern can be another.", "It isn't an altermagnet, since a translation takes one spin's atoms to the other's, which makes the two spins' bands the same at every k-point. None of the orders that were searched is one.", "The remaining notes are on the crystal's structure and ground state.", "In its magnetic order, a distortion shifts atoms by up to 0.01 Å, which is averaged out in the structure that is given."]}}